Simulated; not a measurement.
{"material": "amorphous Si₀.₉Y₀.₁O₁.₉₅ on 4H-SiC", "family": "amorphous insulators on GaN and silicon carbide", "design": {"channel": "4H-SiC", "host": "Si", "guest": "Y", "share": 0.1, "nitrogen": 0}, "what": "one cell of amorphous Si₀.₉Y₀.₁O₁.₉₅", "formula": "Y4O76Si35", "method": "Quenched from the melt with the learned potential PET-MAD, which also gave the vibrations, and relaxed with its cell in r²SCAN (our DFT code). The gap with vibrations is from one snapshot, so its difference from the gap at rest is noisy. A gap is at Γ. It passes over one filled level for every 20 anions, and up to as many empty ones that are spread over fewer than ten atoms. The optical permittivity is from r²SCAN in VASP.", "check_against_measurements": {"summary": "Barriers for holes were compared with 18 photoemission values from three groups, mostly of simple oxides on GaN. A change of insulator within one group's values was 0.63 eV off, against 1.03 eV for predicting no change, but among the metal oxides alone it was hardly better than predicting no change. Barriers for electrons failed the same check (1.6 eV off, no better than no change), and oxynitrides, the interface's own dipole and the other properties are unchecked.", "properties": {"barrier for holes": {"bar": "missed, with an error in a change of 0.63 eV, where 0.5 was allowed and predicting no change gives 1.03", "least_change_taken_as_resolved": "0.65 eV"}}, "failed": {"barrier for electrons": "an error in a change of 1.63 eV, against a bar of 0.50 and 1.60 for predicting no change"}}, "known_limit": "Against 12 measured cases on GaN and SiC, ten of this method's conduction edges were within about 0.8 eV, as often high as low. MgO's was about 3 eV too low, and that of an oxide of Al and Ti 1.5 eV too high. So a change in the barrier for electrons between insulators was no better than predicting none.", "caveats": ["By our own rule, a cell is partly crystallised if its cations' strongest Bragg peak is over half a perfect crystal's. Glassy ones have 0.15 to 0.4 of it, and some lie between.", "The hybrid's gaps of these glasses can miss those of real films by about 2 eV either way. Silica's is 9.9 eV against a measured 8.9 (Afanas'ev and Stesmans, 2000), and MgO's barriers on GaN are 2.3 eV for holes and 0.1 for electrons, against a measured 1.2 and 2.8 (Supardan and colleagues, 2019)."], "quench_ps": 13.8, "partly_crystallised": false, "density_g_cm3": 2.39, "optical_permittivity_zz": 2.216, "gap_ev": {"r2scan": 5.631, "hse06": 6.638, "dielectric_dependent_pbe0": 9.365, "dielectric_dependent_pbe0_with_vibrations": 9.128}, "cations": {"Si": {"anions_around": 4.0, "median_bond_angstrom": 1.619}, "Y": {"anions_around": 5.75, "median_bond_angstrom": 2.304}}, "largest_force_left_ev_angstrom": 0.044, "structure_from_learned_potential": {"lattice_angstrom": [[12.122, 0.0, 0.0], [0.0, 12.122, 0.0], [0.0, 0.0, 12.122]], "sites_fractional": [["O", 0.2462, 0.7739, 0.5898], ["O", 0.3855, 0.1494, 0.7437], ["O", 0.3914, 0.5347, 0.6003], ["O", 0.7483, 0.0949, 0.6585], ["Si", 0.4355, 0.0921, 0.8556], ["Si", 0.8242, 0.0101, 0.7276], ["Si", 0.3517, 0.5061, 0.4754], ["Si", 0.5203, 0.7885, 0.5162], ["O", 0.2195, 0.1805, 0.4644], ["O", 0.8987, 0.7625, 0.7482], ["O", 0.8991, 0.2566, 0.0763], ["Si", 0.2572, 0.8865, 0.2878], ["O", 0.2878, 0.9057, 0.7603], ["O", 0.2785, 0.6512, 0.1061], ["Si", 0.6079, 0.6208, 0.8441], ["Si", 0.8502, 0.7857, 0.0616], ["Si", 0.4291, 0.4906, 0.7188], ["O", 0.4898, 0.7959, 0.6427], ["O", 0.6948, 0.2882, 0.5841], ["Si", 0.3348, 0.4196, 0.9188], ["O", 0.5018, 0.0431, 0.3055], ["Si", 0.4963, 0.939, 0.2196], ["O", 0.0784, 0.2942, 0.1938], ["Si", 0.4788, 0.5129, 0.2581], ["O", 0.032, 0.0929, 0.1037], ["O", 0.2521, 0.4585, 0.0149], ["Si", 0.9931, 0.428, 0.4725], ["O", 0.5919, 0.2738, 0.0918], ["O", 0.5079, 0.6264, 0.1985], ["O", 0.2887, 0.3088, 0.8597], ["O", 0.7524, 0.4105, 0.1273], ["O", 0.8271, 0.6548, 0.531], ["O", 0.8385, 0.6875, 0.1525], ["Si", 0.7109, 0.1613, 0.5487], ["O", 0.3435, 0.5143, 0.8214], ["O", 0.6866, 0.4958, 0.5297], ["O", 0.0211, 0.5531, 0.513], ["O", 0.7468, 0.9127, 0.7838], ["O", 0.9607, 0.4603, 0.1201], ["Si", 0.7389, 0.9118, 0.2367], ["Si", 0.5144, 0.0307, 0.4406], ["Si", 0.2111, 0.2992, 0.5226], ["O", 0.1882, 0.8794, 0.1768], ["Y", 0.9795, 0.9975, 0.9726], ["O", 0.8052, 0.8258, 0.3143], ["O", 0.9197, 0.1739, 0.2756], ["O", 0.4949, 0.1858, 0.927], ["O", 0.5139, 0.9922, 0.8261], ["Si", 0.7954, 0.1557, 0.318], ["O", 0.8991, 0.056, 0.8263], ["Si", 0.264, 0.5203, 0.1343], ["Si", 0.6575, 0.3384, 0.1885], ["O", 0.7507, 0.0375, 0.2737], ["O", 0.7942, 0.7626, 0.9428], ["O", 0.2975, 0.3846, 0.4672], ["O", 0.1393, 0.9276, 0.9322], ["O", 0.4114, 0.7487, 0.45], ["O", 0.6168, 0.7004, 0.4941], ["Si", 0.3372, 0.2723, 0.7393], ["Si", 0.9521, 0.6628, 0.4836], ["O", 0.713, 0.2518, 0.2742], ["Y", 0.4453, 0.745, 0.0854], ["O", 0.6771, 0.7133, 0.7734], ["Si", 0.782, 0.7871, 0.8111], ["O", 0.9885, 0.4293, 0.3383], ["O", 0.8542, 0.4079, 0.9308], ["O", 0.9485, 0.6747, 0.3494], ["O", 0.4526, 0.5184, 0.3905], ["Si", 0.8315, 0.6968, 0.287], ["O", 0.8778, 0.3938, 0.5309], ["O", 0.151, 0.5036, 0.2045], ["O", 0.5269, 0.6923, 0.9232], ["Si", 0.7435, 0.4234, 0.8572], ["Si", 0.2073, 0.8844, 0.6524], ["O", 0.088, 0.8661, 0.7095], ["O", 0.5968, 0.1186, 0.4953], ["Si", 0.969, 0.8347, 0.6572], ["O", 0.802, 0.153, 0.4511], ["O", 0.5424, 0.5508, 0.7515], ["O", 0.4385, 0.357, 0.7106], ["O", 0.4837, 0.9277, 0.0897], ["Si", 0.7127, 0.6139, 0.4735], ["Si", 0.7597, 0.4032, 0.5943], ["Y", 0.4711, 0.8298, 0.8045], ["Si", 0.0461, 0.4224, 0.2173], ["Si", 0.5506, 0.2975, 0.9676], ["Si", 0.9872, 0.2, 0.1629], ["O", 0.3886, 0.8628, 0.2597], ["O", 0.5587, 0.9081, 0.4686], ["O", 0.7935, 0.8988, 0.1116], ["O", 0.2147, 0.7923, 0.3732], ["Si", 0.2651, 0.0566, 0.4701], ["O", 0.325, 0.0474, 0.9215], ["O", 0.0013, 0.7693, 0.5455], ["Si", 0.2818, 0.7283, 0.4684], ["O", 0.2421, 0.0035, 0.3503], ["O", 0.4592, 0.397, 0.9657], ["O", 0.3645, 0.4664, 0.2015], ["O", 0.8997, 0.9457, 0.6345], ["O", 0.2389, 0.2845, 0.6518], ["Si", 0.2653, 0.9329, 0.8943], ["O", 0.977, 0.8175, 0.0365], ["O", 0.3211, 0.8221, 0.949], ["O", 0.6534, 0.3291, 0.8869], ["O", 0.3953, 0.0523, 0.4959], ["Y", 0.1563, 0.7776, 0.0485], ["O", 0.7415, 0.6127, 0.3405], ["O", 0.6934, 0.5396, 0.9029], ["Si", 0.8657, 0.3854, 0.0621], ["O", 0.2053, 0.9883, 0.5695], ["O", 0.2571, 0.5984, 0.4527], ["O", 0.5743, 0.4197, 0.2505], ["O", 0.7726, 0.4293, 0.7265], ["O", 0.6125, 0.8714, 0.2415], ["O", 0.087, 0.3442, 0.5124]]}, "structure_after_r2scan": {"lattice_angstrom": [[12.325, 0.04, 0.199], [0.04, 12.333, 0.087], [0.199, 0.087, 11.679]], "sites_fractional": [["O", 0.2334, 0.7816, 0.5932], ["O", 0.3825, 0.1625, 0.744], ["O", 0.3642, 0.5448, 0.6111], ["O", 0.7358, 0.0836, 0.6617], ["Si", 0.4397, 0.1028, 0.8519], ["Si", 0.8112, 0.9953, 0.7236], ["Si", 0.3389, 0.517, 0.4794], ["Si", 0.524, 0.7938, 0.5383], ["O", 0.2323, 0.1905, 0.4527], ["O", 0.9075, 0.7639, 0.7547], ["O", 0.8951, 0.2628, 0.0729], ["Si", 0.2731, 0.8955, 0.2736], ["O", 0.2797, 0.9256, 0.7463], ["O", 0.2739, 0.6453, 0.1108], ["Si", 0.6028, 0.6165, 0.837], ["Si", 0.8604, 0.7852, 0.0593], ["Si", 0.4212, 0.4994, 0.7227], ["O", 0.5061, 0.8137, 0.6719], ["O", 0.6866, 0.2806, 0.5834], ["Si", 0.3348, 0.4174, 0.9317], ["O", 0.515, 0.0317, 0.2878], ["Si", 0.516, 0.9287, 0.1991], ["O", 0.073, 0.2967, 0.1856], ["Si", 0.4745, 0.5098, 0.2658], ["O", 0.0304, 0.1011, 0.0886], ["O", 0.2497, 0.45, 0.0313], ["Si", 0.9855, 0.4184, 0.4767], ["O", 0.5897, 0.2707, 0.1043], ["O", 0.5041, 0.6176, 0.195], ["O", 0.2856, 0.3155, 0.8653], ["O", 0.7479, 0.4099, 0.1364], ["O", 0.8233, 0.6473, 0.5435], ["O", 0.8447, 0.6909, 0.1554], ["Si", 0.7042, 0.1547, 0.5494], ["O", 0.347, 0.5183, 0.8393], ["O", 0.6845, 0.4908, 0.5255], ["O", 0.0117, 0.5403, 0.5211], ["O", 0.7336, 0.8932, 0.7818], ["O", 0.9554, 0.4617, 0.1165], ["Si", 0.7519, 0.9136, 0.2363], ["Si", 0.5195, 0.0254, 0.4298], ["Si", 0.2074, 0.3032, 0.518], ["O", 0.2019, 0.878, 0.1653], ["Y", 0.9886, 0.9926, 0.9645], ["O", 0.8139, 0.8297, 0.3204], ["O", 0.9192, 0.1728, 0.2724], ["O", 0.4789, 0.189, 0.9433], ["O", 0.5378, 0.0314, 0.806], ["Si", 0.7969, 0.1536, 0.3185], ["O", 0.8851, 0.031, 0.8255], ["Si", 0.2583, 0.5182, 0.1484], ["Si", 0.654, 0.3366, 0.1994], ["O", 0.7556, 0.0378, 0.2715], ["O", 0.7917, 0.757, 0.9484], ["O", 0.2811, 0.401, 0.4653], ["O", 0.1497, 0.9299, 0.9301], ["O", 0.4157, 0.7536, 0.4765], ["O", 0.616, 0.7005, 0.5171], ["Si", 0.3331, 0.2821, 0.7389], ["Si", 0.9478, 0.6516, 0.4926], ["O", 0.7122, 0.249, 0.283], ["Y", 0.4382, 0.7322, 0.0796], ["O", 0.6947, 0.6925, 0.7695], ["Si", 0.7872, 0.7725, 0.8113], ["O", 0.976, 0.4233, 0.3388], ["O", 0.841, 0.4132, 0.9293], ["O", 0.9451, 0.6677, 0.354], ["O", 0.4498, 0.5236, 0.4032], ["Si", 0.8328, 0.701, 0.2938], ["O", 0.8708, 0.3814, 0.5347], ["O", 0.1419, 0.5012, 0.2153], ["O", 0.5331, 0.6965, 0.919], ["Si", 0.7288, 0.4174, 0.8611], ["Si", 0.201, 0.8989, 0.6433], ["O", 0.0776, 0.8886, 0.6969], ["O", 0.5986, 0.1127, 0.4851], ["Si", 0.9679, 0.8361, 0.6517], ["O", 0.8036, 0.1465, 0.4559], ["O", 0.5359, 0.5574, 0.739], ["O", 0.4307, 0.3682, 0.7071], ["O", 0.5133, 0.9073, 0.0629], ["Si", 0.709, 0.615, 0.485], ["Si", 0.7497, 0.3944, 0.5917], ["Y", 0.5459, 0.8673, 0.8324], ["Si", 0.0389, 0.4212, 0.2149], ["Si", 0.5437, 0.2937, 0.979], ["Si", 0.9849, 0.204, 0.1539], ["O", 0.4022, 0.8627, 0.2396], ["O", 0.5593, 0.9058, 0.4697], ["O", 0.815, 0.9022, 0.1088], ["O", 0.2354, 0.8107, 0.3727], ["Si", 0.2735, 0.0658, 0.452], ["O", 0.3467, 0.0301, 0.9195], ["O", 0.0011, 0.7569, 0.548], ["Si", 0.2865, 0.7395, 0.4736], ["O", 0.2607, 0.0167, 0.3249], ["O", 0.4558, 0.3936, 0.979], ["O", 0.357, 0.4681, 0.2193], ["O", 0.8825, 0.9321, 0.6229], ["O", 0.2356, 0.2879, 0.6514], ["Si", 0.2748, 0.9281, 0.8852], ["O", 0.9846, 0.8103, 0.0217], ["O", 0.3218, 0.816, 0.9423], ["O", 0.6466, 0.3183, 0.8916], ["O", 0.3999, 0.0546, 0.4817], ["Y", 0.1622, 0.7739, 0.0399], ["O", 0.7366, 0.6249, 0.3468], ["O", 0.6675, 0.5259, 0.9071], ["Si", 0.8597, 0.3889, 0.0636], ["O", 0.2048, 0.9949, 0.5475], ["O", 0.2567, 0.615, 0.4458], ["O", 0.5675, 0.4154, 0.262], ["O", 0.7582, 0.4239, 0.7259], ["O", 0.6299, 0.8681, 0.2321], ["O", 0.0806, 0.3352, 0.5114]]}, "run_times": ["r²SCAN and HSE06 on the channel's crystal in our DFT code (8 atoms): 8 s on 16 vCPUs (Intel Xeon).", "melt, quench and vibrations of the glass with PET-MAD, 6 runs (115 atoms): 2,351 to 2,452 s each on 4 vCPUs (AMD EPYC).", "r²SCAN relaxation of the glass in our DFT code, 6 runs (115 atoms): 103 to 440 s each on 16 vCPUs (AMD EPYC).", "levels of the glass in our DFT code, once with HSE06 and twice with dielectric-dependent PBE0, 6 runs (115 atoms): 226 to 365 s each on 16 vCPUs (AMD EPYC).", "melt and quench of the insulator on the channel with PET-MAD, 10 runs (286 atoms): 726 to 3,423 s each on 16 vCPUs (AMD EPYC, Intel Xeon).", "r²SCAN relaxation of the stack in our DFT code, 10 runs (382 atoms): 170 to 627 s each on 16 vCPUs (AMD EPYC, Intel Xeon)."]}